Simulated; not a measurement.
{"formula": "Mg2PdPt6", "space_group": "P4_2/mnm", "property": "Bader charges", "method": {"name": "r²SCAN, with Bader's analysis of the density", "program": "our DFT code", "known_error": "In our tests on over 100 crystals, our DFT code's and VASP's mean charges of an element differed by 0.01 e in the median, and by about 0.3 e at most, in perchlorates, where our DFT code's match a calculation with all the electrons."}, "notes": ["Sites are numbered by element in the order of the structure's list, and are given only where an element's atoms differ by 0.05 e or more.", "A Bader charge is not an oxidation state: in a salt it's usually smaller, and in an alloy it also counts how the atoms share the space.", "Our own script averages the atoms' charges, and gives any maximum of the density on a bond between two like atoms of a non-metal or metalloid to those atoms.", "Electrons between the atoms, as in an electride, count as an atom's unless the density has a maximum there.", "The values leave out spin–orbit coupling."], "values": {"mean_charges_e": {"Mg": 1.65, "Pd": -0.32, "Pt": -0.5}, "charges_of_unlike_sites_e": {"Pt1": -0.59, "Pt2": -0.45}, "mean_basin_volumes_Å3": {"Mg": 5.0, "Pd": 16.9, "Pt": 18.4}}, "structure": {"cell": {"a": 8.382, "c": 3.919}, "sites": [["Mg", "4f", 0.3402, 0.3402, 0], ["Pd", "2a", 0, 0, 0], ["Pt", "4g", 0.3276, 0.6724, 0], ["Pt", "8i", 0.0119, 0.3337, 0]], "relaxed_in": "r²SCAN", "starting_structure": "a calculated one from the Alexandria database"}, "ground_state": {"method": "r²SCAN", "program": "our DFT code", "energy_above_hull_meV_per_atom": 49, "magnetic_order": "none"}, "run_times": {"this_property": ["Our DFT code, r²SCAN single point with Bader charges (18 atoms, 350 k-points): 22 s on 16 vCPUs (Intel Xeon)."]}}